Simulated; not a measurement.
{"formula": "SnCl4·3H2O", "space_group": "P2_1/c", "property": "effective masses", "method": {"name": "r²SCAN+rVV10 without spin–orbit coupling or phonons, as the bare bands' conductivity masses, averaged over each edge's carriers at 300 K", "program": "The DFT code and BoltzTraP2 26.3.1"}, "notes": ["A carrier's mass is the harmonic mean over directions.", "The distance to the next band is the least at one k-point, among the states within 0.1 eV of the edge.", "A density-of-states mass gives the effective density of states at 300 K, and can lie under the conductivity mass where a band isn't parabolic.", "Coordinates of k are in the reciprocal axes of the conventional cell.", "The remaining notes are on the crystal's structure and ground state.", "In a crystal of molecules, the gap in r²SCAN+rVV10 was typically 35 to 45% narrower than by G₀W₀ in our tests."], "caution": "Some of these results are doubtful; see the notes after them.", "structure": {"cell": {"a": 6.247, "b": 10.924, "c": 11.774, "beta": 90.25}, "sites": [["Sn", "4e", 0.123, 0.2433, 0.3397], ["O", "4e", 0.0273, 0.6227, 0.7669], ["O", "4e", 0.0405, 0.6587, 0.5266], ["O", "4e", 0.3161, 0.7075, 0.9122], ["H", "4e", 0.0594, 0.1367, 0.0346], ["H", "4e", 0.055, 0.0523, 0.7066], ["H", "4e", 0.1397, 0.6461, 0.8232], ["H", "4e", 0.1582, 0.7062, 0.4894], ["H", "4e", 0.3986, 0.652, 0.9601], ["H", "4e", 0.4235, 0.7555, 0.8719], ["Cl", "4e", 0.2066, 0.6331, 0.1857], ["Cl", "4e", 0.2544, 0.0936, 0.4736], ["Cl", "4e", 0.2814, 0.1399, 0.1776], ["Cl", "4e", 0.4029, 0.1144, 0.865]], "relaxed_in": "r²SCAN+rVV10", "starting_structure": "a measured one from the Crystallography Open Database"}, "values": {"electron_mass_mₑ": 0.95, "electron_masses_by_direction_mₑ": {"along b": 0.77, "at 10° from [10−1]": 1.0, "at 24° from [101]": 1.2}, "electron_density_of_states_mass_mₑ": 0.89, "effective_density_of_conduction_states_at_300_K_per_cm3": 2.1e+19, "conduction_bottom_at": "Γ", "distance_to_the_next_conduction_band_eV": 0.24, "hole_mass_mₑ": 33, "hole_masses_by_direction_mₑ": {"along a": 29, "along b": 31, "along c": 42}, "hole_density_of_states_mass_mₑ": 22, "effective_density_of_valence_states_at_300_K_per_cm3": 2.7e+21, "valence_top_at": "zone-boundary point k = (0.5, 0.5, 0)", "distance_to_the_next_valence_band_eV": 0.0}, "ground_state": {"method": "r²SCAN+rVV10", "program": "dft", "energy_above_hull_meV_per_atom": 0, "magnetic_order": "none"}, "notes_on_the_results": {"notes": ["Two bands meet at the valence top, to within 5 meV.", "A check of the slopes at some points suggests that the interpolation makes the holes about 12% too heavy."], "on_the_method": {"known_error": "We have no test on crystals of molecules or on bands as narrow as its holes', whose masses depend strongly on the functional, and whose real carriers often hop as small polarons."}}, "run_times": {"this_property": ["r²SCAN+rVV10 single point with band energies, 7 runs (56 atoms, 12 k-points): from 6 s (bands at 1 k-point) to 2.3 min (bands at 240 k-points) on 16 vCPUs, summing to 5.5 min.", "BoltzTraP2, band interpolation and Boltzmann transport (56 atoms, 22 bands, 406 irreducible k-points): 10 s on 4 vCPUs (Intel Xeon).", "Together these used 89 vCPU-minutes."]}}